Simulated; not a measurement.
{"material": "amorphous SiO₂/largely crystalline HfO₂ with an oxide layer of 75% V and 25% La", "family": "dipole layers between amorphous silica and largely crystalline hafnia", "design": {"dopant": "La", "codopant": "V", "share": 75}, "added_cations_1e14_per_cm2": {"La": 1.81, "V": 5.44}, "method": "Learned potentials made this structure. NEP89 quenched the two films, and PET-MAD relaxed them, and then, with every mass set to 25 u, melted the middle of the stack at 5000 K, held it at 3200 K for 4.5 ps, cooled it to 1400 K in 9 ps and then to 100 K, and relaxed it. r²SCAN at 500 eV (PAW, Γ point, dipole correction) then relaxed it for up to 12 steps, towards 0.12 eV/Å. Atoms tagged 0 stayed where the potentials put them, and those tagged 2 moved as one body. The undoped stacks' and crystalline oxides' values were calculated beforehand in the DFT code, with the same PAW files. A threshold shift is the vacuum step of a blank, which is the same stack with a layer of HfO₂, less this stack's.", "check_against_measurements": "This method missed its check: for six elements, differences between mean shifts were 0.32 V off, where 0.25 was allowed and predicting no change gives 0.44. That supports a large change's direction, and not its size. The other quantities are unchecked. No measured shift was compared for V.", "limits": "There is no silicon channel, gate metal or fixed charge, and the layer was put at the interface by hand. The potentials have no explicit long-range electrostatics. PET-MAD's energies favour large dipoles more than r²SCAN's do, so it probably exaggerates differences between layers. The slab's free faces can set its gap. The melt's height is fixed by an assumed volume for each oxide, which the added thickness mostly repeats.", "note": "This is one small glass. Its step scatters from glass to glass by 0.6 to 1.2 V, depending on the layer, so only the mean of many is a prediction. A state's shares are as the DFT code divides it among the atoms, and another division would give other shares.", "zero_of_the_shifts": "The blank only adds HfO₂ to HfO₂, which should shift nothing, yet its vacuum step lies 0.26 ± 0.05 V from that of the stack with no layer, for an unknown cause. So the zero of these shifts is unsure by about that much, and those from the blank were mostly more negative than the measured ones.", "threshold_shift_of_all_cells_V": {"mean": -0.343, "standard_error": 0.073, "cells": 127, "mean_from_the_stack_with_no_layer": -0.077}, "r2SCAN": {"vacuum_step_hafnia_less_silica_eV": -1.7, "slab_gap_eV": 2.504, "highest_filled_state_shares": {"O": 0.94, "Si": 0.0, "Hf": 0.05, "La": 0.0, "V": 0.01}, "lowest_empty_state_shares": {"O": 0.24, "Si": 0.0, "Hf": 0.04, "La": 0.01, "V": 0.71}, "threshold_shift_V": -0.077, "largest_force_left_eV_per_angstrom": 0.175, "dopants": {"La": {"effective_coordination_number": 6.53, "oxygen_bond_angstrom": 2.467, "share_of_its_oxygens_on_Si": 0.07, "share_of_its_oxygens_on_Hf": 0.71}, "V": {"effective_coordination_number": 3.93, "oxygen_bond_angstrom": 1.714, "share_of_its_oxygens_on_Si": 0.17, "share_of_its_oxygens_on_Hf": 0.57}}, "Si_O_Si_bridges": 44, "oxygens_on_one_Si": 8, "O_O_bonds": 0}, "structure_from_the_learned_potentials": {"cell_angstrom": [10.5, 10.5, 30.0], "elements": "O O Si O Si Si Si O O O O Si O O O O O O O Si O Si O Si O Si Si O O Si O Si O O O O O Si O O Si O Si Si O O Si O O O O Si Si O O O Si O Si O O O O O O O O Si O Si Si O O O O O Hf O O Hf Hf Hf O O Hf O O O O O Hf O O Hf Hf Hf Hf O O O O O Hf O Hf O O O Hf O O O O O O O Hf Hf Hf Hf Hf O Hf Hf O O O O O O Hf O O Hf O O O Hf O O Hf O O O O O La V O V O O O O V O O O V O O V O O La V O O O O", "tags": "10101110010010010110101010010010010000111011101000000100111001110110001011212111111121122221121212111121122121122222111111212111111121111221111111111111111111111111111111", "positions_angstrom": [[3.896, 1.362, 9.822], [4.858, 1.587, 7.5], [5.07, 7.007, 9.349], [4.294, 5.002, 6.578], [1.134, 4.062, 11.049], [3.038, 6.538, 11.563], [3.394, 1.811, 11.289], [9.667, 4.363, 5.983], [8.791, 8.791, 8.126], [1.903, 5.504, 10.96], [9.619, 6.216, 7.646], [8.195, 3.984, 6.604], [2.837, 8.165, 11.438], [8.882, 0.385, 5.031], [7.023, 5.058, 6.247], [10.428, 3.954, 9.937], [2.601, 3.229, 5.767], [3.29, 9.182, 13.815], [8.149, 2.606, 10.536], [2.325, 1.642, 5.868], [5.915, 8.364, 9.686], [7.65, 1.052, 5.877], [3.096, 0.37, 11.947], [9.894, 7.629, 8.382], [4.853, 4.692, 13.988], [5.708, 5.776, 6.835], [1.197, 8.036, 6.107], [7.628, 7.851, 11.451], [0.794, 8.129, 7.704], [0.125, 5.529, 6.552], [5.248, 9.197, 12.036], [8.999, 10.402, 8.132], [2.305, 1.253, 7.471], [9.553, 1.042, 12.078], [0.942, 1.291, 5.125], [7.701, 0.554, 7.429], [5.988, 5.991, 8.423], [3.509, 1.893, 8.377], [7.257, 10.475, 10.987], [0.536, 1.717, 14.372], [3.622, 9.358, 12.279], [0.524, 9.231, 5.254], [6.527, 9.003, 11.054], [4.8, 3.102, 13.652], [9.282, 6.253, 12.552], [8.339, 3.732, 8.2], [3.749, 5.767, 14.57], [3.242, 3.494, 8.387], [4.696, 9.592, 6.943], [5.389, 7.23, 6.174], [7.774, 2.646, 5.824], [4.857, 0.524, 6.242], [4.173, 8.086, 6.851], [8.202, 5.302, 10.401], [3.883, 7.493, 8.345], [3.593, 0.827, 5.258], [8.785, 3.91, 9.758], [4.501, 2.695, 12.102], [8.73, 6.706, 11.065], [1.544, 5.079, 7.212], [6.196, 0.616, 5.344], [0.435, 3.812, 12.496], [4.415, 6.296, 10.668], [9.822, 7.33, 10.005], [0.556, 6.672, 5.486], [9.346, 0.47, 9.579], [3.055, 6.221, 13.158], [10.387, 0.167, 5.611], [2.803, 8.039, 5.99], [2.924, 4.26, 6.982], [8.504, 1.031, 10.833], [10.269, 0.291, 7.222], [5.01, 2.705, 21.719], [8.46, 0.99, 22.216], [6.091, 4.458, 23.145], [8.738, 5.379, 17.921], [1.816, 6.204, 24.122], [4.942, 6.138, 21.512], [4.271, 2.537, 17.185], [1.535, 6.386, 20.292], [5.146, 5.836, 19.379], [4.998, 9.358, 19.225], [4.963, 0.159, 15.603], [8.466, 7.978, 22.238], [9.501, 0.955, 23.9], [7.438, 2.465, 20.436], [8.199, 0.986, 15.752], [6.089, 0.957, 23.152], [8.287, 2.705, 24.246], [3.145, 7.956, 24.083], [6.979, 6.21, 22.527], [2.517, 0.484, 16.112], [6.146, 2.505, 14.264], [1.816, 9.701, 24.125], [4.057, 7.975, 22.27], [6.979, 2.706, 22.527], [1.509, 2.554, 20.24], [8.285, 6.2, 24.242], [6.617, 4.49, 19.461], [7.579, 6.404, 20.585], [0.396, 0.77, 20.661], [0.951, 4.944, 17.625], [9.503, 4.456, 23.887], [8.921, 0.642, 18.223], [5.76, 2.642, 18.857], [3.141, 0.953, 24.073], [0.064, 2.698, 23.183], [5.73, 0.671, 19.074], [6.979, 9.707, 22.53], [8.469, 4.397, 22.089], [2.547, 6.451, 22.199], [8.284, 9.701, 24.252], [0.063, 6.203, 23.186], [0.063, 9.701, 23.195], [6.088, 7.957, 23.154], [0.776, 4.451, 24.959], [3.828, 4.336, 22.086], [4.062, 0.959, 22.23], [7.611, 2.916, 15.508], [8.578, 4.516, 19.991], [3.091, 4.386, 17.64], [4.18, 3.806, 19.534], [9.501, 7.956, 23.895], [9.008, 7.844, 20.204], [3.143, 4.457, 24.071], [1.133, 7.383, 18.478], [1.138, 9.973, 18.334], [2.643, 9.689, 22.298], [1.554, 8.286, 16.119], [3.03, 0.887, 20.353], [3.387, 8.948, 15.744], [5.126, 9.688, 21.506], [0.776, 0.956, 24.969], [8.896, 1.05, 20.192], [0.466, 8.257, 20.806], [3.08, 5.945, 19.016], [10.065, 5.941, 20.174], [1.815, 2.702, 24.12], [0.775, 7.95, 24.967], [7.915, 9.684, 20.521], [1.755, 9.76, 20.321], [9.965, 2.971, 19.841], [1.922, 4.442, 20.895], [2.585, 2.56, 22.249], [2.88, 5.016, 15.705], [5.947, 7.626, 18.864], [0.458, 1.44, 16.757], [3.936, 1.403, 15.874], [8.064, 7.588, 14.626], [10.0, 4.998, 16.849], [8.787, 3.024, 13.767], [9.29, 8.34, 18.248], [5.021, 5.324, 17.43], [3.565, 2.39, 14.469], [8.403, 10.161, 16.827], [9.917, 9.639, 16.196], [7.682, 5.096, 15.028], [1.868, 2.707, 18.311], [0.522, 8.561, 17.509], [3.975, 9.129, 17.641], [2.123, 2.77, 10.977], [8.8, 6.198, 14.274], [7.051, 9.187, 16.827], [3.327, 8.324, 20.275], [6.52, 6.879, 16.526], [10.146, 2.353, 13.143], [10.141, 6.076, 15.414], [4.428, 7.111, 15.276], [9.634, 3.407, 16.32], [6.937, 2.944, 17.317]]}, "structure_after_r2SCAN": {"cell_angstrom": [10.5, 10.5, 30.0], "elements": "O O Si O Si Si Si O O O O Si O O O O O O O Si O Si O Si O Si Si O O Si O Si O O O O O Si O O Si O Si Si O O Si O O O O Si Si O O O Si O Si O O O O O O O O Si O Si Si O O O O O Hf O O Hf Hf Hf O O Hf O O O O O Hf O O Hf Hf Hf Hf O O O O O Hf O Hf O O O Hf O O O O O O O Hf Hf Hf Hf Hf O Hf Hf O O O O O O Hf O O Hf O O O Hf O O Hf O O O O O La V O V O O O O V O O O V O O V O O La V O O O O", "tags": "10101110010010010110101010010010010000111011101000000100111001110110001011212111111121122221121212111121122121122222111111212111111121111221111111111111111111111111111111", "positions_angstrom": [[3.898, 1.294, 9.792], [4.858, 1.587, 7.5], [5.058, 6.984, 9.348], [4.294, 5.002, 6.578], [1.111, 3.973, 10.988], [2.99, 6.424, 11.495], [3.3, 1.693, 11.229], [9.667, 4.363, 5.983], [8.791, 8.791, 8.126], [1.892, 5.396, 10.826], [9.619, 6.216, 7.646], [8.195, 3.984, 6.604], [2.776, 8.051, 11.405], [8.882, 0.385, 5.031], [7.023, 5.058, 6.247], [10.341, 3.897, 9.968], [2.601, 3.229, 5.767], [3.204, 9.089, 13.766], [8.04, 2.592, 10.522], [2.325, 1.642, 5.868], [5.899, 8.335, 9.696], [7.65, 1.052, 5.877], [2.971, 0.248, 11.864], [9.894, 7.629, 8.382], [4.759, 4.544, 13.914], [5.708, 5.776, 6.835], [1.197, 8.036, 6.107], [7.589, 7.83, 11.477], [0.794, 8.129, 7.704], [0.125, 5.529, 6.552], [5.175, 9.15, 12.021], [8.999, 10.402, 8.132], [2.305, 1.253, 7.471], [9.49, 1.08, 12.071], [0.942, 1.291, 5.125], [7.701, 0.554, 7.429], [5.988, 5.991, 8.423], [3.509, 1.893, 8.377], [7.208, 10.455, 11.015], [0.524, 1.65, 14.344], [3.542, 9.261, 12.226], [0.524, 9.231, 5.254], [6.487, 8.979, 11.069], [4.752, 2.954, 13.6], [9.225, 6.19, 12.556], [8.339, 3.732, 8.2], [3.612, 5.566, 14.481], [3.242, 3.494, 8.387], [4.696, 9.592, 6.943], [5.389, 7.23, 6.174], [7.774, 2.646, 5.824], [4.857, 0.524, 6.242], [4.173, 8.086, 6.851], [8.137, 5.298, 10.392], [3.883, 7.493, 8.345], [3.593, 0.827, 5.258], [8.706, 3.896, 9.769], [4.379, 2.57, 12.07], [8.69, 6.688, 11.07], [1.544, 5.079, 7.212], [6.196, 0.616, 5.344], [0.546, 3.747, 12.498], [4.4, 6.236, 10.648], [9.786, 7.315, 10.011], [0.556, 6.672, 5.486], [9.298, 0.472, 9.589], [2.921, 6.033, 13.075], [10.387, 0.167, 5.611], [2.803, 8.039, 5.99], [2.924, 4.26, 6.982], [8.434, 1.031, 10.829], [10.269, 0.291, 7.222], [5.027, 2.316, 21.657], [8.475, 0.621, 22.141], [6.113, 4.081, 23.07], [8.748, 5.137, 17.929], [1.838, 5.828, 24.046], [4.978, 5.783, 21.45], [4.277, 2.324, 17.162], [1.56, 6.022, 20.242], [5.289, 5.51, 19.338], [5.019, 9.022, 19.14], [4.994, 0.02, 15.528], [8.459, 7.582, 22.172], [9.524, 0.579, 23.824], [7.465, 2.101, 20.369], [8.259, 0.908, 15.483], [6.112, 0.581, 23.077], [8.31, 2.329, 24.171], [3.168, 7.579, 24.008], [7.001, 5.834, 22.451], [2.528, 0.245, 16.13], [6.145, 2.409, 14.152], [1.839, 9.325, 24.05], [4.087, 7.617, 22.201], [7.002, 2.33, 22.452], [1.541, 2.158, 20.171], [8.308, 5.823, 24.167], [6.699, 4.116, 19.317], [7.569, 6.011, 20.51], [0.399, 0.375, 20.626], [0.964, 4.891, 17.674], [9.525, 4.08, 23.811], [8.845, 0.473, 18.102], [5.78, 2.311, 18.772], [3.164, 0.577, 23.997], [0.087, 2.321, 23.108], [5.704, 0.346, 19.014], [7.002, 9.331, 22.455], [8.5, 4.03, 22.008], [2.568, 6.092, 22.108], [8.307, 9.325, 24.177], [0.086, 5.827, 23.111], [0.086, 9.325, 23.12], [6.111, 7.581, 23.078], [0.799, 4.074, 24.884], [3.838, 3.95, 21.947], [4.067, 0.574, 22.147], [7.595, 2.846, 15.407], [8.624, 4.13, 19.914], [3.095, 4.196, 17.6], [4.264, 3.53, 19.54], [9.524, 7.579, 23.82], [9.024, 7.452, 20.171], [3.166, 4.081, 23.996], [1.458, 7.507, 18.668], [1.042, 9.897, 18.276], [2.652, 9.309, 22.216], [1.48, 8.007, 16.112], [3.014, 0.489, 20.252], [3.25, 8.749, 15.67], [5.176, 9.334, 21.446], [0.798, 0.579, 24.893], [8.931, 0.681, 20.122], [0.44, 7.868, 20.868], [3.151, 5.649, 19.03], [10.093, 5.579, 20.112], [1.837, 2.326, 24.044], [0.797, 7.574, 24.892], [7.976, 9.308, 20.435], [1.729, 9.319, 20.203], [9.999, 2.588, 19.763], [1.928, 4.058, 20.818], [2.6, 2.176, 22.164], [2.804, 4.802, 15.656], [6.061, 7.342, 18.85], [0.446, 1.304, 16.706], [3.936, 1.204, 15.844], [7.997, 7.516, 14.606], [10.008, 4.874, 16.849], [8.841, 3.124, 13.734], [9.469, 7.88, 18.212], [5.017, 5.119, 17.378], [3.563, 2.217, 14.468], [8.373, 10.134, 16.626], [9.906, 9.503, 16.218], [7.558, 5.029, 15.03], [1.882, 2.511, 18.253], [0.537, 8.386, 17.544], [4.252, 8.666, 17.391], [2.029, 2.631, 10.848], [8.712, 6.11, 14.276], [7.109, 9.073, 16.792], [3.432, 8.04, 20.203], [6.274, 6.874, 16.408], [10.161, 2.347, 13.128], [10.047, 5.969, 15.425], [4.265, 6.931, 15.142], [9.662, 3.291, 16.288], [6.928, 2.601, 17.2]]}, "run_times": ["melt and quench of 2 cells with the learned potential PET-MAD, 64 runs (170 atoms): 3,049 to 9,246 s each on 4 vCPUs (AMD EPYC).", "r²SCAN relaxation, 128 runs (170 atoms): 120 to 1,245 s each on 16 vCPUs (AMD EPYC, Intel Xeon).", "HSE06 single point, 4 runs (170 atoms): 857 to 1,393 s each on 16 vCPUs (AMD EPYC, Intel Xeon)."]}